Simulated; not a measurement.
{"formula": "BiMo2O7(O3)", "space_group": "P2_1/m", "property": "effective masses", "method": {"name": "r²SCAN+rVV10 without spin–orbit coupling or phonons, as the bare bands' conductivity masses, averaged over each edge's carriers at 300 K", "program": "The DFT code and BoltzTraP2 26.3.1", "known_error": "We have no test on magnets or on bands as narrow as its electrons' and holes', whose masses depend strongly on the functional, and whose real carriers often hop as small polarons."}, "notes": ["A carrier's mass is the harmonic mean over directions.", "The distance to the next band is the least at one k-point, among the states within 0.1 eV of the edge.", "A density-of-states mass is that of one band with both spins which would hold as many carriers.", "The moments are held in their order, which a real crystal may have lost at 300 K. Another order, even of nearly the same energy, can halve or double a heavy mass.", "Values are capped at 50 mₑ. A heavier mass is only rough, and the interpolation's noise can make it far too light.", "Coordinates of k are in the reciprocal axes of the conventional cell.", "The remaining notes are on the crystal's structure and ground state.", "r²SCAN+rVV10 can choose the wrong magnetic order, or give one to a crystal that really has none."], "caution": "Some of these results are doubtful; see the notes after them.", "values": {"electron_mass_mₑ": 18, "electron_masses_by_direction_mₑ": {"at 2° from [101]": 9.6, "at 3° from [10−1]": 30, "along b": 32}, "electron_mass_within_layers_mₑ": 15, "electron_density_of_states_mass_mₑ": 11, "effective_density_of_conduction_states_at_300_K_per_cm3": 8.7e+20, "conduction_bottom_at": "near k = (0.18, 0, 0.14)", "distance_to_the_next_conduction_band_of_its_spin_eV": 0.0, "distance_to_the_conduction_bottom_of_the_other_spin_eV": 0.43, "hole_mass_mₑ": 22, "hole_masses_by_direction_mₑ": {"at 3° from [101]": 11, "at 2° from [10−1]": 35, "along b": "over 50"}, "hole_mass_within_layers_mₑ": 18, "hole_density_of_states_mass_mₑ": 9.8, "effective_density_of_valence_states_at_300_K_per_cm3": 7.8e+20, "valence_top_at": "zone-boundary point k = (0.5, 0, −0.5)", "distance_to_the_next_valence_band_of_its_spin_eV": 0.0, "distance_to_the_valence_top_of_the_other_spin_eV": 0.8}, "structure": {"cell": {"a": 5.701, "b": 11.502, "c": 6.155, "beta": 115.14}, "sites": [["Bi", "2e", 0.2461, 0.25, 0.1433], ["Mo", "4f", 0.4087, 0.596, 0.2952], ["O", "2e", 0.5148, 0.25, 0.5536], ["O", "2e", 0.9468, 0.25, 0.4288], ["O", "4f", 0.0144, 0.154, 0.3453], ["O", "4f", 0.079, 0.6168, 0.1369], ["O", "4f", 0.4479, 0.0662, 0.3382], ["O", "4f", 0.4498, 0.1243, 0.8942]], "relaxed_in": "r²SCAN+rVV10", "starting_structure": "a calculated one from the Alexandria database"}, "ground_state": {"method": "r²SCAN+rVV10", "program": "dft", "energy_above_hull_meV_per_atom": 133, "magnetic_order": "ferromagnetic", "kind_of_order_is_decided_in_this_method": false}, "notes_on_the_results": {"notes": ["Holes, whose edge lies at the zone-boundary point k = (0.5, 0, −0.5): 10.7 mₑ at 3° from [101], 34.8 at 2° from [10−1] and 66 along b, with a harmonic mean of 21.9. Within the layers the mass runs from 10.8 mₑ along [101] to 66 along b, with a harmonic mean of 18.5, or 17.7 with the heavier counted as 50. Their density-of-states mass, that of one band with both spins which would hold as many carriers as all their valleys do, is 9.85 mₑ. At the edge's own wavevector, the next band of its spin lies 0.03 eV lower. Among the states within 0.1 eV of the edge, that vertical distance falls to zero. The other spin's edge lies about 0.80 eV lower.", "The gap of these bands, 1.62 eV, is well under HSE06's, 3.20, so their edges may be other states than the real ones, or have other shapes.", "The remaining notes are on the crystal's structure and ground state.", "The magnetic order is undecided, since the lowest states are too close to rank with confidence.", "Where a spin is spread over several atoms, as here, the gap in r²SCAN+rVV10 was typically about half of HSE06's in our tests."]}, "run_times": {"this_property": ["r²SCAN+rVV10 single point with band energies, 5 runs (26 atoms, 126 k-points, spin-polarised): from 30 s (bands at 1 k-point) to 1.8 min (bands at 320 k-points) on 16 vCPUs (AMD EPYC), summing to 5.5 min.", "BoltzTraP2, band interpolation and Boltzmann transport (26 atoms, 8 bands, 216 irreducible k-points): 5 s on 4 vCPUs (AMD EPYC).", "Together these used 89 vCPU-minutes."]}}